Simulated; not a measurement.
{"formula": "SrSi7P10", "space_group": "P1", "property": "Raman spectrum", "method": {"name": "harmonic modes at Γ, from force constants, Born charges and Raman tensors by perturbation theory in r²SCAN, with Placzek's formula for a powder's areas at 532 nm and 300 K, off resonance", "program": "The DFT code, with our own scripts for the modes, their symmetries and their areas", "known_error": "In our tests on 40 insulators, half of 110 measured Raman lines were met within 1.4%, and nine in ten within 7%; the line of largest area was the one that is measured strongest in 8 of 10 crystals (whose spectra we took from memory), and no efficiency was set against a measured one."}, "notes": ["Strongest means of largest area. Widths aren't calculated, and a narrow line may stand taller.", "Only a few kinds of bond are examined in naming a mode's motion, so it may also stretch others."], "caution": "Some of these results are doubtful; see the notes after them.", "structure": {"cell": {"a": 6.185, "b": 8.095, "c": 8.193, "alpha": 106.77, "beta": 99.14, "gamma": 105.19}, "sites": [["Sr", "1a", -0.0001, 0.0031, 0.0009], ["Si", "1a", 0.0431, 0.8233, 0.4481], ["Si", "1a", 0.2342, 0.5837, 0.0865], ["Si", "1a", 0.4197, 0.2963, 0.7406], ["Si", "1a", 0.4875, 0.6384, 0.5226], ["Si", "1a", 0.5702, 0.0096, 0.363], ["Si", "1a", 0.6662, 0.3803, 0.1713], ["Si", "1a", 0.9501, 0.4617, 0.6196], ["P", "1a", 0.1027, 0.3513, 0.8182], ["P", "1a", 0.2136, 0.7252, 0.6468], ["P", "1a", 0.28, 0.092, 0.4569], ["P", "1a", 0.3508, 0.4269, 0.2509], ["P", "1a", 0.443, 0.8462, 0.081], ["P", "1a", 0.5452, 0.1608, 0.9139], ["P", "1a", 0.6722, 0.5546, 0.7285], ["P", "1a", 0.7579, 0.9046, 0.5586], ["P", "1a", 0.8392, 0.2518, 0.3473], ["P", "1a", 0.9161, 0.6389, 0.1644]], "relaxed_in": "r²SCAN", "starting_structure": "a calculated one from the Open Quantum Materials Database"}, "values": {"lines_allowed_by_symmetry": 51, "strongest_line_cm-1": 291, "strongest_line_percent_of_area": 21, "strongest_line_efficiency_1e-9_per_cm_per_sr": 4700, "total_efficiency_1e-9_per_cm_per_sr": 22000, "lines": [{"frequency_cm-1": 50, "symmetry": "A", "area_percent_of_strongest": null, "kinetic_energy_and_motion": "Sr 83%"}, {"frequency_cm-1": 58, "symmetry": "A", "area_percent_of_strongest": 16, "kinetic_energy_and_motion": "Sr 81%"}, {"frequency_cm-1": 67, "symmetry": "A", "area_percent_of_strongest": 8, "kinetic_energy_and_motion": "Sr 82%"}, {"frequency_cm-1": 112, "symmetry": "A", "area_percent_of_strongest": 8, "kinetic_energy_and_motion": "P 79%, Si 20%"}, {"frequency_cm-1": 129, "symmetry": "A", "area_percent_of_strongest": 11, "kinetic_energy_and_motion": "P 64%, Si 36%"}, {"frequency_cm-1": 138, "symmetry": "A", "area_percent_of_strongest": 7, "kinetic_energy_and_motion": "P 62%, Si 38%"}, {"frequency_cm-1": 143, "symmetry": "A", "area_percent_of_strongest": 6, "kinetic_energy_and_motion": "P 65%, Si 35%"}, {"frequency_cm-1": 147, "symmetry": "A", "area_percent_of_strongest": 26, "kinetic_energy_and_motion": "P 77%, Si 21%"}, {"frequency_cm-1": 156, "symmetry": "A", "area_percent_of_strongest": 20, "kinetic_energy_and_motion": "P 66%, Si 34%"}, {"frequency_cm-1": 159, "symmetry": "A", "area_percent_of_strongest": 8, "kinetic_energy_and_motion": "P 63%, Si 37%"}, {"frequency_cm-1": 168, "symmetry": "A", "area_percent_of_strongest": 16, "kinetic_energy_and_motion": "P 66%, Si 34%"}, {"frequency_cm-1": 176, "symmetry": "A", "area_percent_of_strongest": 10, "kinetic_energy_and_motion": "P 70%, Si 29%"}, {"frequency_cm-1": 178, "symmetry": "A", "area_percent_of_strongest": 2, "kinetic_energy_and_motion": "P 63%, Si 37%"}, {"frequency_cm-1": 188, "symmetry": "A", "area_percent_of_strongest": 5, "kinetic_energy_and_motion": "P 66%, Si 33%"}, {"frequency_cm-1": 195, "symmetry": "A", "area_percent_of_strongest": 2, "kinetic_energy_and_motion": "P 58%, Si 42%"}, {"frequency_cm-1": 199, "symmetry": "A", "area_percent_of_strongest": 9, "kinetic_energy_and_motion": "P 58%, Si 42%"}, {"frequency_cm-1": 206, "symmetry": "A", "area_percent_of_strongest": 6, "kinetic_energy_and_motion": "P 60%, Si 39%"}, {"frequency_cm-1": 208, "symmetry": "A", "area_percent_of_strongest": 4, "kinetic_energy_and_motion": "P 61%, Si 39%"}, {"frequency_cm-1": 218, "symmetry": "A", "area_percent_of_strongest": 6, "kinetic_energy_and_motion": "P 63%, Si 37%"}, {"frequency_cm-1": 223, "symmetry": "A", "area_percent_of_strongest": 16, "kinetic_energy_and_motion": "P 70%, Si 30%"}, {"frequency_cm-1": 234, "symmetry": "A", "area_percent_of_strongest": 30, "kinetic_energy_and_motion": "P 69%, Si 31%"}, {"frequency_cm-1": 245, "symmetry": "A", "area_percent_of_strongest": 4, "kinetic_energy_and_motion": "P 66%, Si 34%"}, {"frequency_cm-1": 253, "symmetry": "A", "area_percent_of_strongest": 7, "kinetic_energy_and_motion": "P 66%, Si 33%"}, {"frequency_cm-1": 291, "symmetry": "A", "area_percent_of_strongest": 100, "kinetic_energy_and_motion": "P 89%"}, {"frequency_cm-1": 314, "symmetry": "A", "area_percent_of_strongest": 4, "kinetic_energy_and_motion": "P 80%, Si 20%"}, {"frequency_cm-1": 320, "symmetry": "A", "area_percent_of_strongest": 4, "kinetic_energy_and_motion": "P 82%, Si 18%"}, {"frequency_cm-1": 337, "symmetry": "A", "area_percent_of_strongest": 6, "kinetic_energy_and_motion": "P 88%"}, {"frequency_cm-1": 342, "symmetry": "A", "area_percent_of_strongest": 14, "kinetic_energy_and_motion": "P 88%"}, {"frequency_cm-1": 353, "symmetry": "A", "area_percent_of_strongest": 2, "kinetic_energy_and_motion": "P 90%"}, {"frequency_cm-1": 358, "symmetry": "A", "area_percent_of_strongest": 4, "kinetic_energy_and_motion": "P 90%"}, {"frequency_cm-1": 415, "symmetry": "A", "area_percent_of_strongest": 3, "kinetic_energy_and_motion": "Si 69%, P 31%; stretches Si–P"}, {"frequency_cm-1": 423, "symmetry": "A", "area_percent_of_strongest": 2, "kinetic_energy_and_motion": "Si 75%, P 25%; stretches Si–P"}, {"frequency_cm-1": 432, "symmetry": "A", "area_percent_of_strongest": 1, "kinetic_energy_and_motion": "Si 55%, P 45%; stretches Si–P"}, {"frequency_cm-1": 436, "symmetry": "A", "area_percent_of_strongest": 2, "kinetic_energy_and_motion": "Si 52%, P 48%; stretches Si–P"}, {"frequency_cm-1": 441, "symmetry": "A", "area_percent_of_strongest": "<1", "kinetic_energy_and_motion": "Si 56%, P 44%; stretches Si–P"}, {"frequency_cm-1": 445, "symmetry": "A", "area_percent_of_strongest": 1, "kinetic_energy_and_motion": "Si 53%, P 47%; stretches Si–P"}, {"frequency_cm-1": 454, "symmetry": "A", "area_percent_of_strongest": 9, "kinetic_energy_and_motion": "Si 53%, P 47%; stretches Si–P"}, {"frequency_cm-1": 457, "symmetry": "A", "area_percent_of_strongest": 2, "kinetic_energy_and_motion": "Si 50%, P 50%; stretches Si–P"}, {"frequency_cm-1": 463, "symmetry": "A", "area_percent_of_strongest": "<1", "kinetic_energy_and_motion": "P 52%, Si 48%; stretches Si–P"}, {"frequency_cm-1": 466, "symmetry": "A", "area_percent_of_strongest": 2, "kinetic_energy_and_motion": "Si 55%, P 45%; stretches Si–P"}, {"frequency_cm-1": 473, "symmetry": "A", "area_percent_of_strongest": 3, "kinetic_energy_and_motion": "Si 55%, P 45%; stretches Si–P"}, {"frequency_cm-1": 474, "symmetry": "A", "area_percent_of_strongest": 2, "kinetic_energy_and_motion": "Si 54%, P 46%; stretches Si–P"}, {"frequency_cm-1": 480, "symmetry": "A", "area_percent_of_strongest": 3, "kinetic_energy_and_motion": "Si 55%, P 45%; stretches Si–P"}, {"frequency_cm-1": 487, "symmetry": "A", "area_percent_of_strongest": 9, "kinetic_energy_and_motion": "Si 55%, P 45%; stretches Si–P"}, {"frequency_cm-1": 489, "symmetry": "A", "area_percent_of_strongest": 9, "kinetic_energy_and_motion": "Si 59%, P 41%; stretches Si–P"}, {"frequency_cm-1": 495, "symmetry": "A", "area_percent_of_strongest": 3, "kinetic_energy_and_motion": "Si 57%, P 43%; stretches Si–P"}, {"frequency_cm-1": 506, "symmetry": "A", "area_percent_of_strongest": 6, "kinetic_energy_and_motion": "Si 58%, P 42%; stretches Si–P"}, {"frequency_cm-1": 508, "symmetry": "A", "area_percent_of_strongest": 3, "kinetic_energy_and_motion": "Si 61%, P 39%; stretches Si–P"}, {"frequency_cm-1": 513, "symmetry": "A", "area_percent_of_strongest": 12, "kinetic_energy_and_motion": "Si 62%, P 38%; stretches Si–P"}, {"frequency_cm-1": 517, "symmetry": "A", "area_percent_of_strongest": 22, "kinetic_energy_and_motion": "Si 62%, P 38%; stretches Si–P"}, {"frequency_cm-1": 523, "symmetry": "A", "area_percent_of_strongest": 15, "kinetic_energy_and_motion": "Si 63%, P 37%; stretches Si–P"}], "optical_modes_by_where_symmetry_allows_them": {"Raman and infrared": "51A"}, "mean_electronic_permittivity": 10.17}, "ground_state": {"method": "r²SCAN", "program": "dft", "energy_above_hull_meV_per_atom": 0, "magnetic_order": "none"}, "notes_on_the_results": {"notes": ["Its lines under 50 cm⁻¹ aren't counted among the strongest, in the shares or in the efficiencies. They lie close to the laser's own line, and their areas go nearly as the inverse square of an unsure frequency. As calculated, and in percent of the strongest line above 50 cm⁻¹, the area is 10 at 50 cm⁻¹.", "In the vibration at 291 cm⁻¹, with the largest move of an atom taken as 0.1 Å, the first-order changes of length include 0.00 to +0.07 Å for Si–P (2.19 to 2.31 Å long, and changing most at 2.27) and −0.08 to 0.00 Å for Sr–P (3.36 to 3.77 Å long, and changing most at 3.36).", "For the three strongest lines above 50 cm⁻¹, the sites with at least 15% of the kinetic energy are: P4 (26%) and P10 (16%) in the A line at 291 cm⁻¹; P1 (18%) in the A line at 234 cm⁻¹; P5 (38%) in the A line at 147 cm⁻¹. An element's sites are numbered in the structure's order.", "With a least direct gap of only 1.12 eV in r²SCAN, the Raman strengths are rough, and in our test a gap of 1.2 eV gave ZnO the wrong strongest line. They grow fast as a gap narrows, so any error in the gap shows in them, and a laser of 2.33 eV that is near the real gap, or above it, gives other strengths, by resonance.", "Polar modes are given at their transverse frequencies, with only the Raman area that is scattered within about 15 cm⁻¹ of those. Their longitudinal and oblique waves scatter at other frequencies, up to 537 cm⁻¹, and are left out of the lines, the total and the shares.", "A separate calculation of its harmonic spectrum, by frozen waves, found no imaginary mode at its own wavevectors.", "The remaining notes are on the crystal's structure and ground state.", "At its size, the gap in r²SCAN is typically 20 to 40% too narrow, by our tests, and can be under half the real one."]}, "run_times": {"this_property": ["r²SCAN DFPT Γ-point phonons, permittivity and Born charges with their ground state (18 atoms, 80 k-points, further k-points of its own for the field's response): 3.3 min on 16 vCPUs (AMD EPYC).", "r²SCAN DFPT Raman tensors and χ⁽²⁾ with their ground state (18 atoms, 36 k-points, 175-point k-mesh for the density and further k-points of its own for the field's response): 25 min on 16 vCPUs (AMD EPYC).", "Together these used 7.6 vCPU-hours."]}}